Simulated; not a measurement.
{"molecule": "Ti(OH)4", "what": "How tetrahydroxotitanium ionises, takes up an electron and breaks into ions, in the gas", "formula": "H4O4Ti", "ligands": {"OH": "hydroxo"}, "about": "Each species is calculated as one molecule in vacuum, in its lowest form found. Molecules are chosen to fill series, and some have never been made.", "series": ["The ions of M(OH)4, in the gas", "The ions of Ti(OH)3X, in the gas", "The ions of TiX4, in the gas", "The ions of TiF₄₋ₙ(OH)ₙ, in the gas", "The ions of TiCl₄₋ₙ(OH)ₙ, in the gas", "The ions of Ti(NMe2)₄₋ₙ(OH)ₙ, in the gas", "The ions of Ti(OH)ₙ, in the gas", "Ions by the loss of OH from M(OH)4, in the gas", "Ions by the loss of OH from Ti(OH)3X, in the gas", "Ions by the loss of X from Ti(OH)3X, in the gas", "Ions by the loss of X from TiX4, in the gas", "Ions by the loss of OH from TiF₄₋ₙ(OH)ₙ, in the gas", "Ions by the loss of OH from TiCl₄₋ₙ(OH)ₙ, in the gas", "Ions by the loss of OH from Ti(NMe2)₄₋ₙ(OH)ₙ, in the gas", "Ions by the loss of OH from Ti(OH)ₙ, in the gas"], "method": {"program": "PySCF 2.15.1, with density fitting. Our own code converges most of its orbitals, by direct minimisation, moves the atoms, and does some of its sums in a faster order.", "structures": "Relaxed in ωB97X-D3(BJ) and def2-TZVP (def2-SVP on C and H past 12 atoms), with core potentials beyond Kr, and with diffuse s and p functions for an anion. Differences of its forces gave the harmonic vibrations. Hirshfeld's charges and spins rest on spherical, spin-restricted Hartree–Fock atoms in their ground configurations, with fractional fillings.", "search": "A neutral's shapes, conformers and spins were searched with the learned potential OrbMol-v2, and then with DFT. Each ion was relaxed in its likely spins, first in def2-SVP, from the neutral's structure, from forms that the potential proposed and, with up to 8 atoms, from stretched and bent ones. It's the lowest form that any start reached, even if its bonds changed. Other isomers weren't searched for, and may lie lower.", "energies": "Differences of single points on those structures, with all electrons and scalar relativity (X2C), in x2c-TZVPPall with diffuse s, p and d functions (on H, x2c-TZVPall with a diffuse s). Each electronic state is the lowest found in ωB97X-D3(BJ), and the other methods start from it. Open shells are unrestricted, and so is a singlet where that was found to lower it. The main method is ωB97M-V, whose VV10 term is added after convergence, and B2GP-PLYP is a double hybrid. Each species has the spin that is lowest in ωB97M-V, unless all three other functionals put another lower. PBE0, and r²SCAN more so, tend to spread a hole or an extra electron too widely, which makes such ions too stable. An anion counts only if it holds its electron, in ωB97M-V and at its own structure, since the energy of one that doesn't depends on the basis.", "CCSD(T)": "On BHandHLYP's determinant of the same state, in x2c-QZVPPall with diffuse s to f functions (on H, x2c-TZVPPall with diffuse s and p). The empty orbitals are cut to the natural ones with fillings over about 10⁻⁴, and MP2 adds the rest. The valence is correlated, with the outer core of groups 1 to 12 and the filled d shell of groups 13 and 14. It isn't extrapolated to a complete basis.", "shared_terms": "Every method's value includes the same spin–orbit shift, from two-component X2C with Boettger's screening, in a split-valence basis, with 30% exact and 70% non-collinear Slater exchange, whose spin part is scaled where a transition metal's spin would otherwise change. In tests that scaling itself lowered a state by up to 0.14 eV (2% of an ionisation energy), and which states had it isn't recorded. The shift can also miss much of a degenerate level's lowering, which matters most in small radicals of heavy metals. Adiabatic values and thresholds are for 0 K, with the same unscaled zero-point energies. Vertical ones have none. An affinity is positive where the anion lies below the neutral.", "neutrals_whose_search_was_refined_in_PBE0-D3(BJ)_in_dft": ["Ti(OH)4", "Ti(OH)3", "OH"]}, "checks_against_measurements": ["On 24 measured vertical ionisation energies of transition metals' compounds (d⁰ and d¹⁰ halides and oxides, metallocenes and two carbonyls), ωB97M-V is off by a mean of 0.22 eV (2.3%), which passes the limit of 5% that was set beforehand, as do its trends. It had no case like this one, so this counts as unchecked.", "On 23 measured adiabatic ionisation energies of transition metals' compounds (small oxides, carbonyls, Cp compounds and three monofluorides), ωB97M-V is off by a mean of 0.22 eV (2.9%), which passes the limit of 5% that was set beforehand, as do its trends. It had no case like this one, so this counts as unchecked.", "On 36 measured adiabatic electron affinities of transition metals' compounds (mostly oxides and carbonyls, with only two halides), ωB97M-V is off by a mean of 0.20 eV (9.8%), which passes the limit of 12% that was set beforehand, as do its trends. It had no case like this one, so this counts as unchecked.", "On 14 measured vertical detachment energies (two thirds of them of metal halides' closed-shell anions), ωB97M-V is off by a mean of 0.13 eV (2.7%), but that is too few to judge. It gave no value for 1 more. Its mean signed error is -2.0%, and its largest is 0.22 eV. Its differences between related molecules are 17% off, and 5 of the 5 that are clearly not zero have the right sign. The other methods' mean errors are PBE0-D3(BJ) 11.1% on 14, r²SCAN-D4 15.0% on 14, B2GP-PLYP-D3(BJ) 5.4% on 14, CCSD(T) 1.2% on 14.", "On 16 measured thresholds of dissociative ionisation (of halomethanes, three hydrides and three carbonyls), ωB97M-V is off by a mean of 0.25 eV (2.1%), which passes the limit of 3% that was set beforehand, as do its trends. It had no case like this one, so this counts as unchecked.", "Vertical affinities and the other thresholds have no check of their own."], "check_of_the_search": "120 of these molecules, of up to 25 atoms, were drawn at random and calculated again from other starts, with twice the search. Of 63 main-group ones, 59 kept their ionisation energies and adiabatic affinity within 0.05 eV (about 0.5% of an ionisation energy), and in 1 a value changed by over 0.2 eV or only one search found the ion. Of 57 with a transition metal, 54 kept their ionisation energies and adiabatic affinity within 0.05 eV (about 0.5% of an ionisation energy), and in none a value changed by over 0.2 eV or only one search found the ion.", "check_in_a_second_code": "Psi4 1.11 repeated ωB97M-V's single points for 56 small molecules drawn at random, from its own first guess and with no search for the electronic state. Of 99 adiabatic ionisation energies and affinities, 88 agree within 0.02 eV (about 0.2% of an ionisation energy, or 1% of an affinity), and 9 differ by over 0.1 eV. In 8 of those Psi4's total energies are the higher, as they would be if it stopped in a higher state. The median difference is 0.3 meV. ", "ionisation": {"vertical_ionisation_energy": {"eV": {"ωB97M-V": 11.43, "PBE0-D3(BJ)": 11.03, "r²SCAN-D4": 10.61, "B2GP-PLYP-D3(BJ)": 11.45, "CCSD(T)": 11.48}, "agreement": "They agree on its sign, and span 0.87 eV (8% of ωB97M-V's).", "of_which_eV": {"spin–orbit": 0.0}}, "adiabatic_ionisation_energy": {"eV": {"ωB97M-V": 10.37, "PBE0-D3(BJ)": 10.25, "r²SCAN-D4": 10.19, "B2GP-PLYP-D3(BJ)": 10.34, "CCSD(T)": 10.42}, "agreement": "They agree on its sign, and span 0.23 eV (2% of ωB97M-V's).", "of_which_eV": {"zero-point": -0.03, "spin–orbit": 0.0}}, "the_ion's_relaxation_from_the_neutral's_structure_in_ωB97M-V_eV": -1.03, "the_orbital_that_is_emptied_in_ωB97M-V": {"percent_on": {"O 2p": 97}, "rms_radius_Å": 1.7, "without_that_electron_it_is_a": "doublet"}}, "attachment": {"adiabatic_electron_affinity": {"eV": {"ωB97M-V": 0.51, "PBE0-D3(BJ)": 0.31, "r²SCAN-D4": 0.03, "B2GP-PLYP-D3(BJ)": 0.32, "CCSD(T)": 0.36}, "agreement": "They leave its sign open, as one is within 0.05 eV of zero, and span 0.48 eV (94% of ωB97M-V's).", "of_which_eV": {"zero-point": 0.03, "spin–orbit": 0.0}}, "anion's_vertical_detachment_energy": {"eV": {"ωB97M-V": 1.39, "PBE0-D3(BJ)": 1.2, "r²SCAN-D4": 0.78, "B2GP-PLYP-D3(BJ)": 1.14, "CCSD(T)": 1.23}, "agreement": "They agree on its sign, and span 0.61 eV (44% of ωB97M-V's).", "of_which_eV": {"spin–orbit": 0.0}}, "the_extra_electron's_orbital_in_the_relaxed_anion_in_ωB97M-V": {"percent_on": {"Ti 3d": 79, "O 2p": 6, "beyond the free atoms' filled and partly filled shells": 10}, "rms_radius_Å": 1.1, "without_that_electron_it_is_a": "singlet"}, "notes": ["At the neutral's structure, Ti(OH)4⁻ isn't bound in these calculations, so no vertical affinity is given."]}, "breaking": {"a_threshold_is": "The least energy that an electron has to bring, for two parts at rest in their lowest forms. An ion can appear later than that, since no barrier or rate of breaking is calculated, and attachment happens only at the molecule's resonances, which aren't calculated either. A negative threshold means that the step gives out energy. To break a bond into neutrals or an ion pair, an electron usually has to excite the molecule first, which can take several eV more than the energy given. Only the breaks that are listed were calculated, and another, such as one within a ligand or the loss of H2 or HX, may need less.", "breaks": [{"parts": [{"species": "Ti(OH)3", "name": "trihydroxotitanium", "spins": {"Ti(OH)3": "doublet", "Ti(OH)3⁺": "singlet", "Ti(OH)3⁻": "singlet"}, "in_ωB97M-V_eV": {"adiabatic ionisation energy": 7.46, "adiabatic electron affinity": 0.18}}, {"species": "OH", "name": "hydroxyl radical", "spins": {"OH": "doublet", "OH⁺": "triplet", "OH⁻": "singlet"}, "in_ωB97M-V_eV": {"adiabatic ionisation energy": 12.98, "adiabatic electron affinity": 1.7}}], "thresholds": [{"bond dissociation energy at 0 K": "Ti(OH)4 → Ti(OH)3 + OH", "eV": {"ωB97M-V": 4.35, "PBE0-D3(BJ)": 4.38, "r²SCAN-D4": 4.66, "B2GP-PLYP-D3(BJ)": 4.52, "CCSD(T)": 4.58}, "agreement": "They agree on its sign, and span 0.31 eV (7% of ωB97M-V's).", "of_which_eV": {"zero-point": -0.15, "spin–orbit": 0.0}}, {"dissociative ionisation": "e⁻ + Ti(OH)4 → Ti(OH)3⁺ + OH + 2 e⁻", "eV": {"ωB97M-V": 11.81, "PBE0-D3(BJ)": 11.73, "r²SCAN-D4": 11.79, "B2GP-PLYP-D3(BJ)": 11.81, "CCSD(T)": 11.95}, "agreement": "They agree on its sign, and span 0.22 eV (2% of ωB97M-V's).", "of_which_eV": {"zero-point": -0.1, "spin–orbit": 0.0}, "dissociation_energy_of_Ti(OH)4⁺_into_these_in_ωB97M-V_eV": 1.44}, {"dissociative ionisation": "e⁻ + Ti(OH)4 → Ti(OH)3 + OH⁺ + 2 e⁻", "eV": {"ωB97M-V": 17.32, "PBE0-D3(BJ)": 17.34, "r²SCAN-D4": 17.66, "B2GP-PLYP-D3(BJ)": 17.45, "CCSD(T)": 17.5}, "agreement": "They agree on its sign, and span 0.34 eV (2% of ωB97M-V's).", "of_which_eV": {"zero-point": -0.19, "spin–orbit": 0.0}, "dissociation_energy_of_Ti(OH)4⁺_into_these_in_ωB97M-V_eV": 6.96}, {"dissociative attachment": "e⁻ + Ti(OH)4 → Ti(OH)3⁻ + OH", "eV": {"ωB97M-V": 4.17, "PBE0-D3(BJ)": 4.32, "r²SCAN-D4": 4.54, "B2GP-PLYP-D3(BJ)": 4.34, "CCSD(T)": 4.27}, "agreement": "They agree on its sign, and span 0.37 eV (9% of ωB97M-V's).", "of_which_eV": {"zero-point": -0.23, "spin–orbit": 0.0}, "dissociation_energy_of_Ti(OH)4⁻_into_these_in_ωB97M-V_eV": 4.67}, {"dissociative attachment": "e⁻ + Ti(OH)4 → Ti(OH)3 + OH⁻", "eV": {"ωB97M-V": 2.64, "PBE0-D3(BJ)": 2.81, "r²SCAN-D4": 3.05, "B2GP-PLYP-D3(BJ)": 2.79, "CCSD(T)": 2.8}, "agreement": "They agree on its sign, and span 0.41 eV (16% of ωB97M-V's).", "of_which_eV": {"zero-point": -0.15, "spin–orbit": 0.0}, "dissociation_energy_of_Ti(OH)4⁻_into_these_in_ωB97M-V_eV": 3.15}, {"ion pair": "e⁻ + Ti(OH)4 → Ti(OH)3⁺ + OH⁻ + e⁻", "eV": {"ωB97M-V": 10.11, "PBE0-D3(BJ)": 10.15, "r²SCAN-D4": 10.18, "B2GP-PLYP-D3(BJ)": 10.07, "CCSD(T)": 10.17}, "agreement": "They agree on its sign, and span 0.11 eV (1% of ωB97M-V's).", "of_which_eV": {"zero-point": -0.1, "spin–orbit": 0.0}}]}], "notes": ["In ωB97M-V the lowest dissociative ionisation here is e⁻ + Ti(OH)4 → Ti(OH)3⁺ + OH + 2 e⁻, at 11.81 eV. It's the lowest in the other methods too.", "In ωB97M-V the lowest dissociative attachment here is e⁻ + Ti(OH)4 → Ti(OH)3 + OH⁻, at 2.64 eV. It's the lowest in the other methods too."]}, "structures": [{"species": "Ti(OH)4", "spin": "singlet", "in_ωB97X-D3(BJ)": {"parts": [{"part": "Ti", "count": 1, "Hirshfeld_charge_e": 0.69}, {"part": "OH", "count": 4, "distances_Å": {"Ti–O": 1.804}, "Hirshfeld_charge_e": -0.17}], "angles_degrees": {"O–Ti–O": [109, 110]}, "zero_point_energy_eV": 1.408, "atoms_Å": "Ti 0.000 0.000 0.000; O -1.293 0.380 1.200; H -2.092 0.899 1.093; O -0.560 0.424 -1.662; H -0.837 -0.152 -2.377; O 1.481 0.962 0.371; H 1.698 1.468 1.156; O 0.369 -1.764 0.091; H 1.217 -2.210 0.129"}}, {"species": "Ti(OH)4⁺", "spin": "doublet", "⟨S²⟩_in_ωB97M-V": 0.76, "starts_relaxed": {"by the learned potential": 34, "by DFT": 2}, "in_ωB97X-D3(BJ)": {"parts": [{"part": "Ti", "count": 1, "Hirshfeld_charge_e": 0.83, "Hirshfeld_spin": -0.01}, {"part": "OH", "count": 1, "distances_Å": {"Ti–O": 1.749}, "Hirshfeld_charge_e": -0.04, "Hirshfeld_spin": 0.06}, {"part": "OH", "count": 1, "distances_Å": {"Ti–O": 2.104}, "Hirshfeld_charge_e": 0.32, "Hirshfeld_spin": 0.94}, {"part": "OH", "count": 2, "distances_Å": {"Ti–O": 1.736}, "Hirshfeld_charge_e": -0.05, "Hirshfeld_spin": 0.0}], "angles_degrees": {"O–Ti–O": [95, 106, 115, 116]}, "zero_point_energy_eV": 1.38, "atoms_Å": "Ti 0.000 0.000 0.000; O -1.595 0.346 0.628; H -2.172 0.951 1.108; O -0.540 0.306 -2.010; H -1.015 -0.353 -2.562; O 1.223 1.179 0.357; H 2.108 1.433 0.640; O 0.495 -1.663 0.113; H 0.436 -2.575 0.415"}}, {"species": "Ti(OH)4⁻", "spin": "doublet", "⟨S²⟩_in_ωB97M-V": 0.75, "starts_relaxed": {"by the learned potential": 34, "by DFT": 3}, "in_ωB97X-D3(BJ)": {"parts": [{"part": "Ti", "count": 1, "Hirshfeld_charge_e": 0.4, "Hirshfeld_spin": 0.9}, {"part": "OH", "count": 2, "distances_Å": {"Ti–O": 1.94}, "Hirshfeld_charge_e": -0.36, "Hirshfeld_spin": 0.03}, {"part": "OH", "count": 2, "distances_Å": {"Ti–O": 1.921}, "Hirshfeld_charge_e": -0.34, "Hirshfeld_spin": 0.01}], "angles_degrees": {"O–Ti–O": [101, 109, 111, 116]}, "zero_point_energy_eV": 1.38, "atoms_Å": "Ti 0.000 0.000 0.000; O -1.931 -0.127 -0.140; H -2.228 -1.032 -0.266; O 0.724 0.985 -1.481; H 0.510 0.709 -2.375; O 0.494 -1.874 -0.189; H 1.430 -2.089 -0.161; O 0.529 0.602 1.745; H 0.246 0.107 2.516"}}], "run_times": ["ωB97X-D3(BJ) relaxations of a neutral species, with its vibrations, and its single points in four functionals and with spin–orbit coupling, and its ions at that structure, its Hartree–Fock orbitals and its dipole in small fields, in PySCF, 3 runs (2 to 9 atoms): 21 to 768 s each on 4 vCPUs (AMD EPYC).", "CCSD(T) in a quadruple-zeta basis, in PySCF, 10 runs (7 to 9 atoms): 57 to 1,574 s each on 16 vCPUs (AMD EPYC, Intel Xeon).", "search over the ions' shapes, conformers and spins, with the learned potential OrbMol-v2, 2 runs (7 to 9 atoms): 49 to 54 s each on 4 vCPUs (AMD EPYC, Intel Xeon).", "ωB97X-D3(BJ) relaxations of a cation, with its vibrations, and its single points in four functionals and with spin–orbit coupling, in PySCF, 3 runs (2 to 9 atoms): 16 to 863 s each on 4 vCPUs (AMD EPYC).", "ωB97X-D3(BJ) relaxations of an anion, with its vibrations, and its single points in four functionals and with spin–orbit coupling, in PySCF, 3 runs (2 to 9 atoms): 16 to 1,124 s each on 4 vCPUs (AMD EPYC).", "CCSD(T) in a quadruple-zeta basis, in PySCF, 3 runs (2 atoms): 8 s each on 4 vCPUs (AMD EPYC)."]}